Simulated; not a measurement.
{"conductor": "RhSi (B20)", "space_group": "P2_13 (198)", "shape": "a free-standing wire along [100]", "atoms_in_the_bare_cut's_repeat": "Rh19Si19", "nominal_diameter_nm_at_r²SCAN's_lattice": 1.15, "series": ["The wires of RhSi (B20) along [100]", "Conductors' bare wires of about 1.25 nm in diameter"], "about": "The ballistic conductance counts the channels that are open along the current, with the atoms at rest. It's the most that this perfect periodic structure could pass, with ideal contacts, and isn't a resistivity: a real line conducts far less once it's longer than a mean free path, and roughness can scatter its surface's states most.", "method": "Plane-wave PAW DFT in VASP, in r²SCAN, PBEsol, RPBE and PBEsol+SOC, at 450 eV, with the datasets Si and Rh_pv, about 11 Å of vacuum and no dipole correction. The structure is r²SCAN's, and in PBEsol and RPBE it's scaled evenly to that method's own bulk volume, without being relaxed again. PBEsol+SOC adds spin–orbit coupling to PBEsol's converged potential, without further self-consistency. The self-consistent run, which gives the work function, has a Gaussian smearing of 0.06 eV, and k-points that span 60 Å or more. In its fixed potential we took the bands and their slopes at 51 k-points in r²SCAN, on a mesh that is 3 times as fine near the Fermi level. Our own script then continued each level linearly across its cell of that mesh, found the chemical potential at 300 K, and averaged the number of open channels over the electrons' energies. The bulk's values are calculated likewise, along the same direction. The nominal diameter and cross-section are those of a cylinder that holds the conductor's atoms at the bulk's mean volume for an atom. The excess energy is at 0 K, over as much of the bulk crystal as its atoms make. 1 fΩ m² is 10⁻¹⁵ Ω m², and one quantum is 77.5 µS.", "structure_found_by": "Of the round cuts of about this diameter through the crystal, we took the one that breaks the fewest bonds for its girth and keeps near the formula, by a count of bonds and not by DFT. It keeps r²SCAN's bulk lattice along its axis, in the shortest repeat. PBEsol relaxed all its atoms, both as cut and from a shaken start with no symmetry. The shaken one ended no lower, to within 11 meV, so r²SCAN then relaxed the other. Longer repeats and other packings weren't searched, so it needn't be the lowest form, and a real wire might reconstruct or break up. r²SCAN's relaxation has 0.1 eV of smearing, and k-points that span 40 Å or more. With those it also tried a start with parallel moments and one with mixed signs. No moment of 0.1 μB stayed that lowers the cell by 3 meV, so the final runs start with no spin.", "tests": "Our sums gave free electrons' exact conductance within 1% in one, two and three dimensions, but they can miscount at a node or a small gap, usually upwards, unless the mesh there is very fine. Several metals' bulk conductances are within about 1% of those that a second code, our DFT code, gave by another method, and CoSi's and CuAl2's within 3%. A finer mesh moved most tested bulks' by at most about 1%. In six wires, of Cu, Ru, Mo, NiAl, CoSi and NbAs, a cutoff of 600 eV, 5 Å more vacuum or denser k-points in the self-consistent run moved r²SCAN's conductance by at most 1.3%, its excess energy by 0.2% and its work function by 0.09 eV (2%). Two other settings matter more. ", "lab_check": "The conductance hasn't been checked against measurements. The work functions missed our check, on 24 clean faces of ten elements, in films of 1.5 nm or more, against Derry, Kern and Worth's recommended values (as arXiv:1902.07811 quotes them). On average r²SCAN's were 0.28 eV (5.9%) off, PBEsol's 0.20 eV (4.2%) and RPBE's 0.41 eV (8.7%), mostly too low, where our mark was 5%. Their changes between faces were 38 to 43% off, against a mark of 35%, though about 89% had the right sign.", "results": {"r²SCAN": {"ballistic_conductance_along": {"[100]": {"in_quanta_of_2e2_over_h": 3.84, "per_area_of_the_cross_section_per_fOhm_m2": 0.285, "the_bulk's_per_fOhm_m2": 0.0956, "over_the_bulk's": 2.98, "quanta_with_the_chemical_potential_shifted_by_eV": {"-0.2": 3.95, "-0.1": 3.71, "+0.1": 3.4, "+0.2": 3.63}, "conductivity_over_the_bulk's_if_all_states_had_one_lifetime": 1.92}}, "density_of_states_at_the_chemical_potential_per_eV_and_atom_of_the_conductor": 0.44, "the_bulk's_density_of_states": 0.126, "work_function_eV": 4.74, "excess_energy_eV_per_atom": 0.496, "excess_energy_per_nominal_surface_J_m2": 1.78}, "PBEsol": {"lengths_scaled_by": 0.9973, "ballistic_conductance_along": {"[100]": {"in_quanta_of_2e2_over_h": 3.73, "per_area_of_the_cross_section_per_fOhm_m2": 0.278, "the_bulk's_per_fOhm_m2": 0.0982, "over_the_bulk's": 2.83, "quanta_with_the_chemical_potential_shifted_by_eV": {"-0.2": 3.85, "-0.1": 3.73, "+0.1": 3.31, "+0.2": 3.87}, "conductivity_over_the_bulk's_if_all_states_had_one_lifetime": 1.74}}, "density_of_states_at_the_chemical_potential_per_eV_and_atom_of_the_conductor": 0.465, "the_bulk's_density_of_states": 0.132, "work_function_eV": 4.78, "excess_energy_eV_per_atom": 0.549, "excess_energy_per_nominal_surface_J_m2": 1.98}, "RPBE": {"lengths_scaled_by": 1.0112, "ballistic_conductance_along": {"[100]": {"in_quanta_of_2e2_over_h": 3.9, "per_area_of_the_cross_section_per_fOhm_m2": 0.283, "the_bulk's_per_fOhm_m2": 0.102, "over_the_bulk's": 2.77, "quanta_with_the_chemical_potential_shifted_by_eV": {"-0.2": 3.73, "-0.1": 3.82, "+0.1": 3.4, "+0.2": 3.62}, "conductivity_over_the_bulk's_if_all_states_had_one_lifetime": 1.82}}, "density_of_states_at_the_chemical_potential_per_eV_and_atom_of_the_conductor": 0.487, "the_bulk's_density_of_states": 0.147, "work_function_eV": 4.59, "excess_energy_eV_per_atom": 0.408, "excess_energy_per_nominal_surface_J_m2": 1.43}, "PBEsol+SOC": {"lengths_scaled_by": 0.9973, "ballistic_conductance_along": {"[100]": {"in_quanta_of_2e2_over_h": 3.71, "per_area_of_the_cross_section_per_fOhm_m2": 0.277, "the_bulk's_per_fOhm_m2": 0.0955, "over_the_bulk's": 2.9, "quanta_with_the_chemical_potential_shifted_by_eV": {"-0.2": 3.84, "-0.1": 3.7, "+0.1": 3.36, "+0.2": 3.79}, "conductivity_over_the_bulk's_if_all_states_had_one_lifetime": 1.82}}, "density_of_states_at_the_chemical_potential_per_eV_and_atom_of_the_conductor": 0.454, "the_bulk's_density_of_states": 0.131}}, "agreement_on_the_conductance_per_area": {"[100]": {"range_across_methods_as_percent_of_their_mean": 3, "it_is": "above the bulk's in every method"}}, "inside_the_wire": {"about": "In r²SCAN. The shares of the conductance along [100] weigh each state by its projections on the atoms' spheres, which favour d orbitals.", "a_bond_joins_atoms_of_the_ideal_cut_within_A": 2.98, "percent_of_the_bulk's_bonds_lost": 22, "mean_change_in_a_bond's_length_percent": -1.1, "widest_distance_across_between_nuclei_A": 10.8, "percent_of_atoms_that_lost_a_bond": 63, "percent_of_the_conductance_on_those": 68}, "structure_in_r²SCAN": {"repeat_A": [[4.6857, 0.0, 0.0]], "currents'_directions": {"[100]": [1.0, 0.0, 0.0]}, "atoms_A": [["Si", 3.087, 5.739, 10.077], ["Rh", 0.749, 5.794, 9.282], ["Si", 1.529, 3.387, 9.281], ["Rh", 3.938, 3.457, 10.15], ["Rh", 1.623, 4.282, 11.541], ["Si", 3.915, 4.277, 7.807], ["Rh", 3.145, 6.62, 7.831], ["Si", 0.784, 6.611, 11.64], ["Rh", 3.947, 8.008, 10.22], ["Si", 1.606, 8.106, 9.267], ["Si", 3.984, 4.227, 12.449], ["Rh", 1.599, 4.363, 7.007], ["Si", 0.786, 6.679, 6.962], ["Rh", 3.096, 6.525, 12.402], ["Rh", 2.894, 2.045, 7.85], ["Si", 0.761, 1.907, 11.624], ["Si", 4.039, 9.112, 7.577], ["Rh", 1.601, 8.942, 11.677], ["Rh", 0.878, 5.706, 13.905], ["Si", 3.19, 5.763, 5.325], ["Si", 2.894, 1.16, 10.065], ["Rh", 0.576, 1.123, 9.344], ["Rh", 3.062, 1.97, 12.347], ["Si", 0.561, 1.956, 7.072], ["Si", 3.946, 8.859, 12.518], ["Rh", 1.724, 8.906, 6.955], ["Rh", 3.945, 3.427, 5.564], ["Si", 1.695, 3.337, 13.939], ["Rh", 4.043, 7.991, 5.472], ["Rh", 0.563, 10.211, 9.265], ["Si", 1.54, 8.051, 13.943], ["Si", 2.917, 10.274, 9.918], ["Si", 3.209, 5.63, 14.655], ["Rh", 0.843, 5.69, 4.713], ["Si", 1.618, 3.385, 4.856], ["Rh", 4.017, 3.455, 14.622], ["Si", 1.727, 7.896, 4.8], ["Rh", 3.887, 7.928, 14.657]]}, "run_times": ["r²SCAN relaxation of a bulk crystal, in VASP, 2 runs (8 atoms): 53 to 181 s each on 16 vCPUs (AMD EPYC).", "r²SCAN bands of a bulk crystal, in VASP (8 atoms): 1,156 s on 32 vCPUs (Intel Xeon).", "PBEsol relaxation of a bulk crystal, in VASP, 2 runs (8 atoms): 17 to 56 s each on 16 vCPUs (AMD EPYC, Intel Xeon).", "PBEsol bands of a bulk crystal, in VASP (8 atoms): 539 s on 32 vCPUs (AMD EPYC).", "RPBE relaxation of a bulk crystal, in VASP, 2 runs (8 atoms): 51 to 68 s each on 16 vCPUs (AMD EPYC, Intel Xeon).", "RPBE bands of a bulk crystal, in VASP (8 atoms): 1,160 s on 32 vCPUs (Intel Xeon).", "PBEsol bands with spin–orbit coupling of a bulk crystal, in VASP (8 atoms): 4,425 s on 32 vCPUs (Intel Xeon).", "PBEsol relaxation of a wire, in VASP, 2 runs (38 atoms): 1,587 to 1,759 s each on 32 vCPUs (AMD EPYC).", "r²SCAN relaxation of a wire, in VASP (38 atoms): 1,734 s on 32 vCPUs (AMD EPYC).", "r²SCAN single point of a wire, in VASP, 2 runs (38 atoms): 787 to 1,860 s each on 32 vCPUs (AMD EPYC).", "r²SCAN bands of a wire, in VASP (38 atoms): 5,361 s on 32 vCPUs (AMD EPYC).", "r²SCAN single point of a bulk crystal, in VASP (8 atoms): 276 s on 16 vCPUs (AMD EPYC).", "PBEsol bands of a wire, in VASP (38 atoms): 3,631 s on 32 vCPUs (AMD EPYC).", "PBEsol single point of a bulk crystal, in VASP (8 atoms): 320 s on 16 vCPUs (Intel Xeon).", "RPBE bands of a wire, in VASP (38 atoms): 2,754 s on 32 vCPUs (Intel Xeon).", "RPBE single point of a bulk crystal, in VASP (8 atoms): 149 s on 16 vCPUs (AMD EPYC).", "PBEsol bands with spin–orbit coupling of a wire, in VASP (38 atoms): 10,017 s on 32 vCPUs (AMD EPYC)."]}